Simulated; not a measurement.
{"formula": "Ca5Al6O14", "space_group": "Cmc2_1", "property": "vacancy", "of": {"defect": "Ca vacancy", "charge": 0}, "method": {"name": "r²SCAN supercell, relaxed in a fixed cell", "program": "dft", "known_error": "In 25 pure metals the vacancy's energy was 0.3 eV from the measured one on average and up to 1.1 eV off, and five vacancies other than O's in compounds with a gap were 0.2 to 1.1 eV too low; no alloy or metallic compound was checked, and of magnetic compounds only two oxides, whose O vacancies were 0.3 and 0.9 eV too high."}, "notes": ["Only the neutral defect was calculated, though in a crystal with a gap a charged one may cost less.", "An element's sites are numbered in the order in which the structure lists them.", "The remaining notes are on the crystal's structure and ground state.", "The gap in r²SCAN is typically 20 to 30% too narrow, by our tests."], "values": {"formation_energy_with_its_atom_put_in_its_element_eV": null, "element_as": null, "change_of_net_moment_muB": null}, "structure": {"cell": {"a": 11.265, "b": 10.978, "c": 10.284}, "sites": [["Ca", "4a", 0, 0.0246, 0], ["Ca", "8b", 0.1417, 0.3182, 0.0423], ["Ca", "8b", 0.1586, 0.3936, 0.4917], ["Al", "4a", 0, 0.201, 0.3018], ["Al", "4a", 0, 0.4988, 0.7784], ["Al", "8b", 0.1434, 0.1459, 0.7325], ["Al", "8b", 0.2442, 0.0985, 0.2657], ["O", "4a", 0, 0.1272, 0.6737], ["O", "4a", 0, 0.1987, 0.1328], ["O", "4a", 0, 0.3544, 0.3527], ["O", "4a", 0, 0.4929, 0.1093], ["O", "8b", 0.1271, 0.4358, 0.8562], ["O", "8b", 0.1263, 0.1317, 0.3702], ["O", "8b", 0.1593, 0.1488, 0.9015], ["O", "8b", 0.2152, 0.2766, 0.6656], ["O", "8b", 0.2261, 0.0249, 0.6565]], "relaxed_in": "r²SCAN", "starting_structure": "a measured one from the Crystallography Open Database"}, "ground_state": {"method": "r²SCAN", "program": "dft", "energy_above_hull_meV_per_atom": 0, "magnetic_order": "none"}, "notes_on_the_results": {"notes": ["Its energy isn't settled. Of the 56 atoms over 5.0 Å away, it moves 2 by more than the 0.5 Å that is allowed. The largest such move is O's 1.10 Å, so the supercell may be too small for it, or the crystal unstable. In a supercell of 100 atoms that repeats every 11.0 Å, the calculation gave 8.70 eV for the vacancy on Ca3, against fcc Ca (space group Fm-3m). A lone vacancy's energy in this crystal may be very different, so nothing here counts as a value. A learned potential (PET-OMat) gave DFT its first guess. Eight further starting structures for DFT, on two of the sites, had a new bond between two of the vacancy's anions. Those gave no clearly lower form."]}, "run_times": {"this_property": ["The learned potential PET-OMat, relaxations of a supercell with a vacancy (99 atoms, 3 defect positions): 3.3 min on 16 vCPUs (AMD EPYC).", "r²SCAN relaxation in a fixed cell, 24 runs (9 k-points): from 54 s (99 atoms, 5 steps) to 5.7 min (99 atoms, spin-polarised, 13 steps) on 16 vCPUs (AMD EPYC), summing to 53 min.", "r²SCAN single point, 41 runs: from 17 s (50 atoms, 32 k-points) to 1.9 min (99 atoms, 9 k-points, spin-polarised) on 16 vCPUs (AMD EPYC), summing to 49 min.", "r²SCAN single point (50 atoms, 18 k-points): 28 s on 4 vCPUs (AMD EPYC).", "Together these used 28 vCPU-hours.", "Its runs, timed or not, include those on the perfect crystal, but not any shared ones behind its element's energy."]}}